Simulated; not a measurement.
{"material": "amorphous Al₃O₃N", "defect": "C in place of Al", "method": "These results are calculated by density functional theory, in the hybrid HSE06 unless a key names another functional. The film is modelled by 6 periodic cells, with no surface, which were chosen from 12 for a low energy and a wide gap. First the learned potential PET-MAD-S 1.6 quenched them from the melt at about 60 K/ps, with springs to keep hot anions from pairing. r²SCAN then aged each by keeping whichever of over 100 local disturbances lowered it, and r²SCAN+rVV10 relaxed it to zero stress. Plain r²SCAN then relaxed its atoms once more. Each site is a random Al atom of a cell. The film only relaxes about the defect, and isn't melted or annealed with it, so an impurity that was there during growth may be bonded otherwise. Our plane-wave PAW DFT code relaxed each charge at fixed volume and spin, first in r²SCAN (500 eV) from distorted starts and from the neighbouring charges' structures, and then in HSE06 (450 eV) from the best of those, at the k-point (¼, ¼, ¼), with Γ too for the band edges. Spin–orbit coupling and zero-point motion are left out. Charged cells have Kumagai and Oba's correction, and vertical levels that of Gake et al., both in our own code, with the film's dielectric constants from perturbation theory in r²SCAN, at Γ in one to three of its cells.", "known_error": "In our tests, mostly on vacancies, H and main-group guests in oxides and nitrides, a site's thermodynamic level in HSE06 moved by 0.05 eV in VASP at the same structures (root mean square), by 0.2 in a cell four times as large, and by 0.2 with 60% more starts, which moved a mean of six sites by 0.1. Most hardly moved, and a few by 1 eV or more. Those starts moved HSE06's vertical levels by 0.4 eV, and formation energies in both HSE06 and r²SCAN by 0.2, apart from two sites in Si₃N₄. Where we compared them, HSE06's gaps of such cells lay from about 1.5 eV under measured ones (SiO₂ and AlN) to about 1 over (Nb₂O₅), so whether a level near an edge is in a real film's gap isn't settled.", "check_against_measurements": "We found no measured level of an identified defect in an amorphous nitride. In HSE06, eleven vertical levels in amorphous oxides were 0.9 eV from measured absorption, photoemission and detrapping energies (root mean square), which misses our bar of 0.6, though an absorption also has the attraction that these leave out. The error in a change was 1.2 eV, against 2.1 for predicting none. HSE06's thermodynamic levels in two silicate glasses failed against redox potentials in melts: under 80% of pairs were in order, and changes were worse than predicting none. A melt compensates each charge and these cells don't, and the errors follow the defect's charge, by about 1 eV for each unit.", "definitions": "A level is the Fermi level at which two relaxed charges are equal in energy, whatever barrier lies between them. A vertical level keeps the atoms of its first charge, and has no attraction between electron and hole. Each method's edges are its own highest filled and lowest empty levels of the same cell with nothing added. They can be tail states, and they and the film's own traps can lie on the miscoordinated atoms that a fast quench leaves. U is the level at which a charge gains an electron less that at which it loses one. It is given only at sites where every carrier is on or beside the defect, and the spin on the C changes in both steps with no bond between anions made or broken, so its mean needn't be the difference of the mean levels. A carrier counts as spread if under about half of it lies in a sphere of 15 atoms' volume. So small a cell can't hold a shallow, hydrogen-like state. A state with no unpaired electron is spin-restricted. Each method has its own state of each charge, which is the lowest that it found, except that one with a spread carrier has to be 0.7 eV lower to count, and one with a carrier trapped elsewhere 0.5 eV. Charges that weren't tried can be lower, as the film itself can trap further carriers. A bond is any contact within 0.45 Å of the covalent radii's sum that no third atom bridges at over 80°. Formation energies have the Fermi level at the method's own valence edge, and exchange atoms with graphite and fcc Al. They leave out what the glass itself gained, where undoing the defect shows a gain. If the C held all the change, its formal valence would be the charge plus 3. An atom's spin or share is that in its Voronoi cell.", "charges_tried": ["+1", "0", "−1"], "site": "4 of 6", "place_angstrom": [8.18, 10.51, 6.19], "bonds_of_the_Al_that_was_there_in_r2scan": "N at 1.85, O at 1.87, O at 1.88, O at 1.89, O at 1.93 Å", "the_host_cells_atoms_by_number_of_bonds_in_r2scan": {"Al": {"4": 29, "5": 16, "6": 3}, "N": {"4": 16}, "O": {"2": 1, "3": 42, "4": 5}}, "structure_before_relaxing_made_from_the_r2scan_host": {"lattice_angstrom": [[10.867, 0.032, 0.323], [0.03, 10.801, -0.168], [0.323, -0.176, 10.201]], "positions_angstrom": {"Al1": [8.42, 8.91, 3.01], "Al2": [0.63, 2.0, 0.18], "Al3": [10.52, 3.15, 3.04], "Al4": [3.74, 2.81, 6.39], "Al5": [0.48, 2.15, 5.44], "Al6": [8.41, 2.18, 0.56], "Al7": [3.02, 9.29, 7.43], "Al8": [0.79, 8.42, 1.9], "Al9": [9.64, 0.37, 3.91], "Al10": [4.62, 0.62, 4.37], "Al11": [5.89, 6.24, 8.7], "Al12": [7.12, 0.66, 9.19], "Al13": [9.98, 8.2, 4.77], "Al14": [3.56, 6.54, 3.0], "Al15": [8.2, 8.59, 8.22], "Al16": [5.69, 3.24, 8.76], "Al17": [5.46, 9.63, 2.67], "Al18": [10.38, 7.27, 10.14], "Al19": [1.35, 10.23, -0.14], "Al20": [2.68, 3.59, 2.05], "Al21": [4.5, 5.79, 6.05], "Al22": [10.77, 0.24, 8.13], "Al23": [1.92, 7.55, 5.52], "Al24": [1.2, 6.35, 7.61], "Al25": [5.73, 9.75, 7.4], "Al26": [9.29, 10.25, 0.43], "Al27": [5.04, 4.09, 3.75], "Al28": [6.62, 2.37, 5.86], "Al29": [2.7, 4.02, 9.02], "Al30": [7.94, 3.29, 3.18], "Al31": [1.66, 10.26, 5.07], "Al32": [10.55, 4.17, 10.3], "Al33": [7.48, 7.21, 5.86], "Al34": [1.64, 0.78, 2.92], "Al35": [6.42, 7.04, 2.78], "Al36": [2.02, 4.36, 4.89], "Al37": [6.06, 8.9, 0.35], "Al38": [4.64, 8.32, 5.11], "Al39": [8.88, 5.59, 8.17], "Al40": [1.63, 6.01, 0.58], "Al41": [3.98, 1.18, 9.07], "Al42": [7.18, 4.75, 0.64], "Al43": [5.55, 2.03, 1.54], "Al44": [8.78, 2.62, 7.37], "Al45": [3.51, 8.38, 0.39], "Al46": [9.34, 6.14, 2.41], "Al47": [10.34, 5.14, 5.7], "N48": [0.23, 3.69, 4.44], "N49": [5.63, 1.62, 9.89], "N50": [10.05, 7.76, 2.96], "N51": [3.91, 2.9, 8.22], "N52": [7.1, 3.12, 1.54], "N53": [10.97, 0.22, 9.98], "N54": [10.61, 5.93, 0.98], "N55": [6.92, 8.76, 1.93], "N56": [2.43, 7.35, 1.59], "N57": [1.17, 5.76, 5.88], "N58": [7.54, 6.77, 7.94], "N59": [4.01, 4.24, 5.27], "N60": [8.91, 9.77, 4.66], "N61": [9.94, 2.92, 1.15], "N62": [0.44, 0.64, 4.34], "N63": [1.34, 2.36, 2.03], "O64": [7.81, 0.49, 0.48], "O65": [2.09, 2.67, 5.9], "O66": [2.11, 5.72, 8.95], "O67": [8.9, 4.61, 9.66], "O68": [4.2, 10.71, 7.72], "O69": [7.63, 6.11, 1.67], "O70": [6.78, 3.27, 7.34], "O71": [4.57, 9.62, 1.08], "O72": [3.02, 9.17, 5.45], "O73": [9.3, 10.03, 7.61], "O74": [10.4, 6.51, 8.54], "O75": [9.11, 2.01, 3.49], "O76": [2.49, 4.97, 3.18], "O77": [5.52, 0.72, 2.81], "O78": [7.65, 7.43, 4.01], "O79": [5.82, 6.76, 5.47], "O80": [5.45, 9.88, 4.54], "O81": [2.95, 9.04, 9.32], "O82": [6.18, 4.7, 9.68], "O83": [9.08, 8.48, 9.84], "O84": [1.08, 3.29, 9.18], "O85": [6.74, 9.51, 9.01], "O86": [9.31, 4.34, 6.97], "O87": [0.32, 8.61, 0.16], "O88": [7.3, 8.9, 6.58], "O89": [1.45, 10.5, 6.86], "O90": [1.86, 7.89, 7.26], "O91": [5.19, 5.62, 2.85], "O92": [9.16, 4.6, 3.26], "O93": [9.42, 10.27, 2.18], "O94": [5.35, 7.35, 9.99], "O95": [3.42, 6.83, 4.88], "O96": [2.98, 11.21, 3.88], "O97": [8.21, 1.59, 5.94], "O98": [1.47, 10.12, 1.73], "O99": [6.74, 0.4, 7.42], "O100": [2.67, 4.52, 0.56], "O101": [4.75, 7.98, 3.2], "O102": [4.67, 8.42, 7.0], "O103": [4.6, 5.6, 7.75], "O104": [4.98, 1.72, 5.66], "O105": [6.62, 3.4, 4.35], "O106": [4.33, 3.03, 2.46], "O107": [2.53, 0.9, 10.01], "O108": [0.8, 8.6, 4.63], "O109": [8.37, 2.02, 8.99], "O110": [9.38, 6.77, 5.74], "O111": [10.42, 1.8, 7.26], "C112": [8.18, 10.51, 6.19]}}, "gap_in_hse06_ev": 4.61, "gap_in_r2scan_ev": 3.72, "levels": [{"charges": "+1/0", "above_valence_edge_in_hse06_ev": 3.53, "below_conduction_edge_in_hse06_ev": 1.07, "above_valence_edge_in_r2scan_ev": 2.68}, {"charges": "0/−1", "above_valence_edge_in_hse06_ev": 1.96, "below_conduction_edge_in_hse06_ev": 2.65, "above_valence_edge_in_r2scan_ev": 1.31}, {"charges": "+1/−1", "above_valence_edge_in_hse06_ev": 2.74, "below_conduction_edge_in_hse06_ev": 1.86, "above_valence_edge_in_r2scan_ev": 1.99}], "vertical_levels": [{"from_charge": "0", "to_charge": "+1", "above_valence_edge_in_hse06_ev": -0.51, "below_conduction_edge_in_hse06_ev": 5.11, "notes_on_hse06": ["Here it lies within the valence band."]}, {"from_charge": "0", "to_charge": "−1", "above_valence_edge_in_hse06_ev": 4.04, "below_conduction_edge_in_hse06_ev": 0.57}, {"from_charge": "−1", "to_charge": "0", "above_valence_edge_in_hse06_ev": 0.12, "below_conduction_edge_in_hse06_ev": 4.48}], "u_by_charge_in_hse06_ev": {"0": -1.57}, "states_in_hse06": [{"charge": "+1", "unpaired_electrons": 0, "lowest_of_the_charges_tried_at_fermi_levels": "below 2.74 eV", "formation_energy_in_r2scan_ev": 4.73, "correction_included_in_hse06_ev": 0.17, "bonds_of_the_added_C": "O at 1.28, N at 1.30, O at 1.31 Å", "unpaired_electrons_tried_in_either_method": [0], "starts": {"HSE06": 1, "r²SCAN": 11}, "largest_force_ev_per_angstrom": 0.032, "relaxed_positions_of_atoms_that_moved_over_0.15_angstrom": {"Al7": [2.72, 9.42, 7.55], "Al9": [9.46, 0.61, 4.43], "Al10": [4.56, 0.77, 4.21], "Al13": [10.13, 8.0, 4.75], "Al15": [8.08, 8.28, 8.47], "Al21": [4.68, 5.71, 5.99], "Al22": [10.84, 0.46, 8.2], "Al26": [9.27, 10.25, 0.62], "Al28": [6.67, 1.99, 5.97], "Al38": [4.62, 8.55, 4.94], "N58": [7.45, 6.64, 8.01], "N60": [9.22, 9.7, 5.06], "O68": [4.19, 10.48, 7.82], "O70": [6.84, 3.13, 7.32], "O72": [3.11, 9.21, 5.68], "O73": [9.49, 10.26, 7.34], "O77": [5.43, 0.76, 2.64], "O78": [7.42, 7.74, 4.11], "O79": [6.28, 5.85, 5.38], "O80": [5.4, 10.04, 4.34], "O81": [2.78, 9.02, 9.36], "O87": [0.2, 8.69, 0.27], "O88": [8.22, 8.66, 6.75], "O93": [9.21, 10.3, 2.45], "O95": [3.62, 6.9, 4.95], "O97": [8.41, 1.63, 5.79], "O102": [5.68, 8.36, 6.37], "O103": [4.52, 5.75, 7.69], "O105": [6.59, 3.13, 4.33], "O108": [0.97, 8.53, 4.56], "O110": [9.38, 6.64, 5.61], "O111": [10.52, 1.96, 7.33], "C112": [9.0, 9.63, 6.34]}}, {"charge": "0", "unpaired_electrons": 1, "carriers": "on or beside the defect", "formation_energy_in_r2scan_ev": 7.41, "bonds_of_the_added_C": "N at 1.24, O at 1.30 Å", "atoms_with_most_spin": [{"atom": "C112", "spin": 0.63}, {"atom": "N60", "spin": 0.11, "from_the_added_atom_angstrom": 1.2, "bonds": "C at 1.24, Al at 1.86, Al at 1.94 Å"}, {"atom": "O88", "spin": 0.11, "from_the_added_atom_angstrom": 1.3, "bonds": "C at 1.30, Al at 2.01, Al at 2.04 Å"}], "other_minima": [{"uncorrected_energy_over_this_in_hse06_ev": 0.11, "unpaired_electrons": 1}], "unpaired_electrons_tried_in_either_method": [1], "starts": {"HSE06": 2, "r²SCAN": 17}, "largest_force_ev_per_angstrom": 0.026, "relaxed_positions_of_atoms_that_moved_over_0.15_angstrom": {"Al5": [0.53, 2.13, 5.63], "Al7": [2.75, 9.4, 7.57], "Al8": [0.01, 8.94, 1.85], "Al9": [9.31, 0.92, 4.68], "Al10": [4.47, 0.79, 4.19], "Al13": [10.1, 7.72, 4.95], "Al15": [8.39, 8.5, 8.2], "Al17": [5.39, 9.72, 2.48], "Al18": [10.24, 7.17, 10.15], "Al19": [1.42, 10.35, -0.01], "Al22": [10.78, 0.29, 8.34], "Al25": [5.77, 9.91, 7.26], "Al26": [9.32, 10.13, 0.18], "Al27": [5.16, 4.18, 3.87], "Al28": [6.61, 2.08, 6.0], "Al33": [7.38, 6.83, 5.76], "Al34": [1.41, 0.8, 3.05], "Al37": [6.3, 8.88, 0.2], "Al38": [4.6, 8.57, 4.91], "Al45": [3.63, 8.33, 0.28], "Al47": [10.35, 4.93, 5.73], "N50": [9.9, 7.71, 3.15], "N53": [11.06, 0.34, 10.16], "N56": [2.68, 7.25, 1.39], "N58": [7.57, 6.79, 7.72], "N60": [8.42, 10.11, 4.5], "N62": [0.27, 0.6, 4.55], "O65": [2.06, 2.7, 6.13], "O68": [4.19, 10.52, 7.78], "O71": [4.69, 9.64, 0.83], "O72": [3.06, 9.21, 5.64], "O73": [9.53, 9.87, 8.39], "O77": [5.31, 0.79, 2.61], "O78": [7.39, 7.61, 4.14], "O79": [6.18, 5.66, 5.31], "O80": [5.29, 10.07, 4.28], "O83": [8.72, 8.13, 9.97], "O85": [6.86, 9.51, 8.73], "O86": [9.46, 4.26, 7.14], "O87": [0.04, 8.68, 0.08], "O88": [8.84, 8.64, 6.21], "O90": [1.99, 7.8, 7.32], "O93": [9.41, 9.96, 2.01], "O94": [5.51, 7.41, 9.82], "O95": [3.61, 6.9, 4.95], "O96": [2.79, 11.23, 3.97], "O97": [8.38, 1.89, 5.84], "O98": [1.31, 10.16, 1.81], "O99": [6.68, 0.58, 7.3], "O102": [5.69, 8.44, 6.32], "O103": [4.58, 5.84, 7.66], "O105": [6.56, 3.13, 4.33], "O108": [0.76, 8.54, 4.86], "O110": [9.26, 6.3, 5.56], "C112": [8.58, 9.8, 5.69]}}, {"charge": "−1", "unpaired_electrons": 0, "carriers": "on or beside the defect", "lowest_of_the_charges_tried_at_fermi_levels": "above 2.74 eV", "formation_energy_in_r2scan_ev": 8.72, "correction_included_in_hse06_ev": 0.18, "bonds_of_the_added_C": "N at 1.30, O at 1.36, Al at 2.26 Å", "other_minima": [{"uncorrected_energy_over_this_in_hse06_ev": 0.31, "unpaired_electrons": 0}], "unpaired_electrons_tried_in_either_method": [0, 2], "starts": {"HSE06": 2, "r²SCAN": 37}, "largest_force_ev_per_angstrom": 0.032, "relaxed_positions_of_atoms_that_moved_over_0.15_angstrom": {"Al5": [0.51, 2.13, 5.6], "Al7": [2.83, 9.38, 7.53], "Al8": [-0.01, 8.95, 1.84], "Al9": [9.25, 0.83, 4.69], "Al10": [4.46, 0.79, 4.2], "Al13": [9.9, 7.91, 4.96], "Al14": [3.57, 6.53, 2.84], "Al15": [8.39, 8.49, 8.16], "Al17": [5.4, 9.73, 2.47], "Al18": [10.22, 7.16, 10.15], "Al19": [1.45, 10.35, -0.03], "Al22": [10.82, 0.27, 8.33], "Al25": [6.02, 9.93, 6.97], "Al26": [9.34, 10.11, 0.15], "Al27": [5.21, 4.26, 3.94], "Al28": [6.61, 2.16, 6.03], "Al31": [1.55, 10.22, 5.17], "Al33": [7.25, 6.9, 5.8], "Al34": [1.4, 0.78, 3.04], "Al37": [6.35, 8.91, 0.17], "Al38": [4.55, 8.53, 4.86], "Al41": [4.11, 1.08, 9.01], "Al45": [3.66, 8.34, 0.26], "Al47": [10.36, 4.98, 5.71], "N50": [9.88, 7.74, 3.12], "N53": [11.08, 0.33, 10.15], "N56": [2.71, 7.24, 1.36], "N58": [7.54, 6.75, 7.75], "N60": [8.39, 10.03, 4.58], "N62": [0.24, 0.59, 4.54], "O65": [2.06, 2.66, 6.1], "O68": [4.31, 10.44, 7.68], "O71": [4.72, 9.66, 0.81], "O73": [9.6, 9.82, 8.36], "O77": [5.32, 0.78, 2.63], "O78": [7.4, 7.56, 4.12], "O79": [6.11, 5.66, 5.29], "O80": [5.27, 10.06, 4.32], "O83": [8.7, 8.14, 9.95], "O85": [6.9, 9.54, 8.65], "O86": [9.49, 4.25, 7.11], "O87": [0.01, 8.68, 0.07], "O88": [8.62, 8.63, 6.25], "O90": [2.03, 7.79, 7.3], "O93": [9.41, 10.01, 2.01], "O94": [5.55, 7.41, 9.83], "O96": [2.78, 11.22, 3.96], "O97": [8.37, 1.84, 5.87], "O98": [1.32, 10.15, 1.79], "O99": [6.55, 0.8, 7.4], "O102": [5.66, 8.29, 6.25], "O103": [4.57, 5.84, 7.69], "O105": [6.59, 3.18, 4.36], "O108": [0.67, 8.55, 4.9], "O110": [9.28, 6.36, 5.58], "C112": [7.9, 9.68, 5.74]}}]}